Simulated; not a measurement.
{"formula": "MnSiO3", "space_group": "P2_1/c", "property": "surface energy and band edges", "of": {"face": "(1 0 0)", "terminations": ["half a plane of Mn, with 2 O at 1.15 Å, O at 1.39 Å and Si at 1.86 Å beneath it as cut", "half a plane of Mn, with 2 O at 1.20 Å beneath it as cut"]}, "method": {"name": "r²SCAN+U (U = 1.7 eV on Mn) on a slab, with HSE06 for the band edges that are marked so", "program": "dft", "known_error": "Magnets with a gap are untested, and on ten faces of other crystals ionisation energies were on average 0.8 eV too low in r²SCAN and 0.4 eV off in HSE06, and up to 1.7 and 1.1 too low. No slab in those tests had a U."}, "notes": ["The slab was started in the crystal's magnetic order, and no other was tried at the face.", "The band edges are the crystal's own, and leave out the face's states in the gap, which either side may hold.", "The moments are sizes, for each element's outermost atoms, however deep those lie. Each is within a sphere whose radius is about 0.4 of its atom's shortest bond, so a change in that bond at the face changes the value by that alone.", "The cut leaves half of one plane on each side, and a face that ends in a whole plane can have very different values.", "The slab's two sides differ, so its energy and stress are their means, and any pair of numbers is in the order of the terminations.", "With a U, the d or f electrons at a face may have several states, and no other was sought.", "The slab is bare and stoichiometric. A learned potential (PET-OMat) chose its cut and starting positions, from which r²SCAN+U relaxed it, with its middle held. A reconstruction may have been missed.", "The remaining notes are on the crystal's structure and ground state.", "The measured crystal that matches it was made under high pressure, and may be only metastable at normal pressure.", "In our tests on oxides of divalent Mn or Ni, the gap in r²SCAN with a U was mostly too narrow, by up to 1.8 eV.", "r²SCAN+U can choose the wrong magnetic order, or give one to a crystal that really has none."], "caution": "Some of these results are doubtful; see the notes after them.", "structure": {"cell": {"a": 9.616, "b": 9.234, "c": 5.318, "beta": 102.89}, "sites": [["Mn", "4e", 0.2481, 0.0122, 0.4797], ["Mn", "4e", 0.249, 0.649, 0.4836], ["Si", "4e", 0.0505, 0.1653, 0.8004], ["Si", "4e", 0.4552, 0.1628, 0.2414], ["O", "4e", 0.1013, 0.213, 0.1081], ["O", "4e", 0.1225, 0.6593, 0.77], ["O", "4e", 0.1297, 0.0182, 0.7548], ["O", "4e", 0.3722, 0.6615, 0.1945], ["O", "4e", 0.3801, 0.0071, 0.2187], ["O", "4e", 0.3968, 0.2404, 0.4792]], "relaxed_in": "r²SCAN+U (U = 1.7 eV on Mn)", "starting_structure": "a measured one from the Crystallography Open Database", "slab": {"atoms": 120, "thickness_A": 28.1, "surface_cell": {"a": 5.32, "b": 9.23, "gamma": 90.0}}}, "values": {"mean_surface_energy_J_per_m2": 1.18, "ionisation_energy_eV": [4.14, 3.94], "electron_affinity_eV": [0.88, 0.68], "ionisation_energy_hse06_eV": [4.71, 4.5], "electron_affinity_hse06_eV": [0.45, 0.24], "empty_surface_states_below_conduction_bottom_eV": 1.35, "mean_tensile_surface_stress_averaged_over_directions_N_per_m": -1.9, "outer_atoms_move_out_from_slab_middle_A": [{"Mn": -0.61}, {"Mn": -0.64}], "moment_within_spheres_of_topmost_atoms_μB": [{"Mn": 3.75}, {"Mn": 3.75}], "their_moment_within_spheres_in_the_crystal_μB": [{"Mn": 4.23}, {"Mn": 4.12}]}, "ground_state": {"method": "r²SCAN+U", "program": "dft", "energy_above_hull_meV_per_atom": 0, "magnetic_order": "antiferromagnetic"}, "notes_on_the_results": {"notes": ["Relaxing moves Mn atoms by up to 1.7 Å, so the values are of a face that has rearranged, and may no longer end as it was cut.", "The surface stress isn't converged with thickness: a thinner slab gives -1.5 N/m.", "The cut breaks 20.4 Mn–O (2.05 to 2.26 Å) bonds per nm², besides 4.1 Mn–O (2.84 Å) contacts, for the two new faces together."]}, "run_times": {"this_property": ["The learned potential PET-OMat, first guess at the structure, which DFT may not use (40 atoms): 15 s on 4 vCPUs (Intel Xeon).", "The learned potential PET-OMat, screening and relaxations of candidate slabs, 4 runs: from 2.9 min (at most 96 atoms, 1 face) to 24 min (at most 200 atoms, 11 faces) on 16 vCPUs (AMD EPYC), summing to 37 min.", "r²SCAN+U relaxation in a fixed cell, 4 runs (8 k-points, spin-polarised, cell with vacuum): from 2.1 min (80 atoms, 8 steps) to 3.8 min (120 atoms, 7 steps) on 16 vCPUs (AMD EPYC), summing to 12 min.", "r²SCAN+U relaxation in a fixed cell (80 atoms, 8 k-points, spin-polarised, cell with vacuum, 6 steps): 7 s on one H100 GPU.", "r²SCAN+U single point, 9 runs (spin-polarised): from 40 s (80 atoms, 6 k-points, cell with vacuum) to 4.4 min (120 atoms, 12 k-points, cell with vacuum) on 16 vCPUs (AMD EPYC), summing to 19 min.", "r²SCAN+U single point, 3 runs (40 atoms, spin-polarised): from 40 s (32 k-points) to 2.4 min (36 k-points) on 4 vCPUs, summing to 4.7 min.", "r²SCAN+U single point (120 atoms, 66 k-points, spin-polarised, cell with vacuum): 15 min on 32 vCPUs (AMD EPYC).", "r²SCAN+U single point with band energies, 4 runs (spin-polarised): from 15 s (40 atoms, 12 k-points, bands at 1 k-point) to 6.7 min (120 atoms, 12 k-points, bands at 22 k-points, cell with vacuum) on 16 vCPUs (AMD EPYC), summing to 13 min.", "HSE06 single point with band energies (40 atoms, 12 k-points, bands at 1 k-point, spin-polarised): 2.0 min on 16 vCPUs (AMD EPYC).", "HSE06 single point, 2 runs (80 atoms, 6 k-points, spin-polarised, cell with vacuum): 58 to 59 min each on 32 vCPUs (AMD EPYC).", "Together these used 93 vCPU-hours and 7 s of an H100.", "These runs were for 3 cuts of its faces together."]}}